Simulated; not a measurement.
{"material": "amorphous B₀.₆Si₀.₄O₁.₇ on GaN", "family": "amorphous insulators on GaN and silicon carbide", "design": {"channel": "GaN", "host": "B", "guest": "Si", "share": 0.4, "nitrogen": 0}, "what": "one cell of amorphous B₀.₆Si₀.₄O₁.₇", "formula": "B28O80Si19", "method": "Quenched from the melt with the learned potential PET-MAD, which also gave the vibrations, and relaxed with its cell in r²SCAN (our DFT code). The gap with vibrations is from one snapshot, so its difference from the gap at rest is noisy. A gap is at Γ. It passes over one filled level for every 20 anions, and up to as many empty ones that are spread over fewer than ten atoms. The optical permittivity is from r²SCAN in VASP.", "check_against_measurements": {"summary": "Barriers for holes were compared with 18 photoemission values from three groups, mostly of simple oxides on GaN. A change of insulator within one group's values was 0.63 eV off, against 1.03 eV for predicting no change, but among the metal oxides alone it was hardly better than predicting no change. Barriers for electrons failed the same check (1.6 eV off, no better than no change), and oxynitrides, the interface's own dipole and the other properties are unchecked.", "properties": {"barrier for holes": {"bar": "missed, with an error in a change of 0.63 eV, where 0.5 was allowed and predicting no change gives 1.03", "least_change_taken_as_resolved": "0.65 eV"}}, "failed": {"barrier for electrons": "an error in a change of 1.63 eV, against a bar of 0.50 and 1.60 for predicting no change"}}, "known_limit": "Against 12 measured cases on GaN and SiC, ten of this method's conduction edges were within about 0.8 eV, as often high as low. MgO's was about 3 eV too low, and that of an oxide of Al and Ti 1.5 eV too high. So a change in the barrier for electrons between insulators was no better than predicting none.", "caveats": ["By our own rule, a cell is partly crystallised if its cations' strongest Bragg peak is over half a perfect crystal's. Glassy ones have 0.15 to 0.4 of it, and some lie between.", "The hybrid's gaps of these glasses can miss those of real films by about 2 eV either way. Silica's is 9.9 eV against a measured 8.9 (Afanas'ev and Stesmans, 2000), and MgO's barriers on GaN are 2.3 eV for holes and 0.1 for electrons, against a measured 1.2 and 2.8 (Supardan and colleagues, 2019)."], "quench_ps": 13.8, "partly_crystallised": false, "density_g_cm3": 1.83, "optical_permittivity_zz": 1.988, "gap_ev": {"r2scan": 6.589, "hse06": 7.662, "dielectric_dependent_pbe0": 11.03, "dielectric_dependent_pbe0_with_vibrations": 10.544}, "cations": {"B": {"anions_around": 3.0, "median_bond_angstrom": 1.365}, "Si": {"anions_around": 4.0, "median_bond_angstrom": 1.622}}, "largest_force_left_ev_angstrom": 0.048, "structure_from_learned_potential": {"lattice_angstrom": [[12.361, 0.0, 0.0], [0.0, 12.361, 0.0], [0.0, 0.0, 12.361]], "sites_fractional": [["O", 0.1951, 0.0813, 0.2437], ["O", 0.1849, 0.601, 0.5436], ["O", 0.4589, 0.1624, 0.0902], ["O", 0.5047, 0.5493, 0.1394], ["B", 0.1349, 0.5823, 0.6405], ["Si", 0.1478, 0.3062, 0.4111], ["O", 0.6111, 0.0211, 0.1059], ["B", 0.1681, 0.4772, 0.8143], ["B", 0.3214, 0.8724, 0.7757], ["O", 0.6571, 0.4956, 0.9876], ["O", 0.7611, 0.1336, 0.5543], ["O", 0.0736, 0.6497, 0.0344], ["Si", 0.7397, 0.4197, 0.7147], ["B", 0.8022, 0.0602, 0.8558], ["O", 0.2856, 0.6032, 0.3606], ["B", 0.7795, 0.6841, 0.1086], ["O", 0.8528, 0.7219, 0.1813], ["O", 0.1411, 0.323, 0.2805], ["O", 0.3725, 0.6984, 0.5391], ["B", 0.8577, 0.9818, 0.2285], ["O", 0.9104, 0.6944, 0.5365], ["O", 0.6739, 0.8541, 0.9968], ["O", 0.1999, 0.1974, 0.9133], ["B", 0.4221, 0.4761, 0.1397], ["O", 0.3957, 0.2774, 0.9174], ["O", 0.6867, 0.7228, 0.6485], ["B", 0.7078, 0.6166, 0.6334], ["O", 0.8803, 0.2326, 0.1259], ["O", 0.3885, 0.3115, 0.5786], ["O", 0.1614, 0.1792, 0.4344], ["O", 0.1731, 0.9546, 0.6167], ["B", 0.1115, 0.6281, 0.9321], ["Si", 0.1297, 0.7451, 0.1078], ["O", 0.0174, 0.9446, 0.7288], ["O", 0.9131, 0.5216, 0.4533], ["O", 0.4443, 0.3739, 0.1029], ["B", 0.6539, 0.3062, 0.1381], ["Si", 0.8, 0.2593, 0.5585], ["O", 0.4025, 0.1248, 0.6132], ["O", 0.2074, 0.9749, 0.4284], ["O", 0.0465, 0.8014, 0.191], ["O", 0.9028, 0.0176, 0.8572], ["B", 0.0134, 0.2258, 0.8342], ["O", 0.1653, 0.7073, 0.8745], ["Si", 0.6305, 0.5189, 0.1144], ["O", 0.322, 0.5012, 0.1759], ["O", 0.8723, 0.433, 0.7138], ["O", 0.8811, 0.9356, 0.127], ["Si", 0.2406, 0.5812, 0.2402], ["O", 0.7898, 0.7055, 0.9992], ["Si", 0.2296, 0.0882, 0.3694], ["O", 0.7427, 0.0535, 0.9474], ["B", 0.9874, 0.0328, 0.7873], ["O", 0.6837, 0.5387, 0.7087], ["B", 0.8605, 0.5989, 0.5102], ["B", 0.9996, 0.717, 0.5967], ["O", 0.2343, 0.3979, 0.852], ["O", 0.5672, 0.8573, 0.7614], ["O", 0.5442, 0.9921, 0.8999], ["O", 0.325, 0.7879, 0.7027], ["O", 0.5806, 0.0743, 0.6494], ["O", 0.0112, 0.1303, 0.2299], ["O", 0.1736, 0.8339, 0.0212], ["B", 0.461, 0.0874, 0.3761], ["B", 0.9075, 0.1529, 0.1956], ["O", 0.3324, 0.8827, 0.5345], ["O", 0.7595, 0.1086, 0.7646], ["B", 0.1923, 0.8073, 0.9152], ["Si", 0.6897, 0.8279, 0.7253], ["O", 0.1034, 0.5282, 0.889], ["O", 0.9774, 0.2295, 0.9384], ["O", 0.6271, 0.2219, 0.203], ["Si", 0.0622, 0.4088, 0.2185], ["Si", 0.9383, 0.3088, 0.0353], ["O", 0.0337, 0.1322, 0.7785], ["B", 0.3372, 0.3905, 0.5224], ["B", 0.0782, 0.9064, 0.6459], ["B", 0.5064, 0.9336, 0.8143], ["O", 0.7559, 0.5806, 0.5397], ["O", 0.8314, 0.3141, 0.4429], ["O", 0.3768, 0.4931, 0.5238], ["O", 0.7376, 0.9302, 0.6558], ["O", 0.3559, 0.1202, 0.3794], ["O", 0.2972, 0.2326, 0.7279], ["O", 0.9086, 0.2619, 0.6338], ["B", 0.237, 0.9377, 0.5274], ["Si", 0.9204, 0.8301, 0.1998], ["O", 0.7612, 0.7987, 0.8325], ["B", 0.3455, 0.7898, 0.5942], ["Si", 0.394, 0.2664, 0.0488], ["O", 0.8483, 0.3919, 0.9884], ["O", 0.1214, 0.5247, 0.2341], ["O", 0.6639, 0.409, 0.1806], ["Si", 0.7206, 0.3852, 0.9553], ["O", 0.5219, 0.0752, 0.4679], ["O", 0.0172, 0.3233, 0.7781], ["O", 0.2285, 0.6956, 0.1776], ["O", 0.8292, 0.087, 0.2396], ["O", 0.0394, 0.3548, 0.4652], ["O", 0.2489, 0.3718, 0.459], ["O", 0.946, 0.4065, 0.2816], ["O", 0.2411, 0.8808, 0.8507], ["O", 0.7093, 0.3353, 0.6181], ["B", 0.5011, 0.0926, 0.5748], ["B", 0.3621, 0.2231, 0.6394], ["B", 0.1967, 0.1914, 0.024], ["O", 0.0449, 0.8169, 0.5903], ["Si", 0.6423, 0.9812, 0.9867], ["O", 0.1769, 0.5053, 0.7078], ["O", 0.1205, 0.1303, 0.0738], ["O", 0.7051, 0.3642, 0.8282], ["O", 0.5098, 0.066, 0.2804], ["O", 0.2689, 0.2496, 0.0849], ["O", 0.8813, 0.9035, 0.3058], ["O", 0.0376, 0.3734, 0.0943], ["B", 0.11, 0.1157, 0.183], ["B", 0.7418, 0.7866, 0.9416], ["O", 0.4014, 0.9474, 0.7845], ["O", 0.6675, 0.2888, 0.0284], ["B", 0.9351, 0.341, 0.7059], ["Si", 0.7112, 0.06, 0.6525], ["Si", 0.3049, 0.598, 0.4901], ["Si", 0.9274, 0.3989, 0.4113], ["Si", 0.2835, 0.2775, 0.8483], ["Si", 0.553, 0.1183, 0.1699], ["O", 0.7011, 0.6208, 0.1518], ["O", 0.0426, 0.6377, 0.663]]}, "structure_after_r2scan": {"lattice_angstrom": [[13.117, -0.01, -0.047], [-0.01, 12.4, -0.062], [-0.047, -0.062, 11.808]], "sites_fractional": [["O", 0.1964, 0.0793, 0.2434], ["O", 0.1893, 0.6147, 0.5311], ["O", 0.465, 0.1731, 0.0718], ["O", 0.5047, 0.5534, 0.1299], ["B", 0.1378, 0.5838, 0.6255], ["Si", 0.1428, 0.3018, 0.4096], ["O", 0.608, 0.0357, 0.1126], ["B", 0.1696, 0.479, 0.8004], ["B", 0.3373, 0.8729, 0.7912], ["O", 0.6652, 0.4936, 0.9955], ["O", 0.7633, 0.1349, 0.5476], ["O", 0.0702, 0.6521, 0.0239], ["Si", 0.7468, 0.4187, 0.718], ["B", 0.806, 0.0605, 0.8627], ["O", 0.2967, 0.6014, 0.349], ["B", 0.7693, 0.6819, 0.1184], ["O", 0.8486, 0.7084, 0.1894], ["O", 0.1286, 0.3123, 0.2728], ["O", 0.373, 0.6942, 0.5422], ["B", 0.8682, 0.9697, 0.2255], ["O", 0.9091, 0.6924, 0.5442], ["O", 0.6761, 0.8645, 0.0144], ["O", 0.1989, 0.205, 0.9027], ["B", 0.4228, 0.4849, 0.1229], ["O", 0.3861, 0.2806, 0.8986], ["O", 0.6872, 0.7202, 0.6469], ["B", 0.7147, 0.6156, 0.6343], ["O", 0.8986, 0.2345, 0.143], ["O", 0.3781, 0.3008, 0.542], ["O", 0.1669, 0.1791, 0.4399], ["O", 0.1686, 0.9379, 0.6327], ["B", 0.1167, 0.6321, 0.9222], ["Si", 0.1199, 0.7444, 0.1073], ["O", 0.0222, 0.9368, 0.7509], ["O", 0.9218, 0.5135, 0.4734], ["O", 0.4404, 0.3807, 0.0892], ["B", 0.643, 0.3122, 0.1547], ["Si", 0.8039, 0.2589, 0.5525], ["O", 0.4251, 0.1418, 0.6363], ["O", 0.1825, 0.9705, 0.4361], ["O", 0.0372, 0.7839, 0.1986], ["O", 0.9013, 0.0195, 0.8637], ["B", 0.0092, 0.2235, 0.8334], ["O", 0.1772, 0.7102, 0.8727], ["Si", 0.6254, 0.523, 0.1222], ["O", 0.3267, 0.5175, 0.1479], ["O", 0.8719, 0.4302, 0.7236], ["O", 0.8866, 0.9161, 0.122], ["Si", 0.246, 0.5817, 0.2261], ["O", 0.7735, 0.708, 0.0053], ["Si", 0.2224, 0.0786, 0.377], ["O", 0.7508, 0.0567, 0.9598], ["B", 0.9856, 0.0297, 0.7976], ["O", 0.695, 0.5381, 0.7138], ["B", 0.8656, 0.5946, 0.5182], ["B", 0.999, 0.7146, 0.5975], ["O", 0.232, 0.4028, 0.8443], ["O", 0.5664, 0.8578, 0.7497], ["O", 0.5679, 0.998, 0.8913], ["O", 0.3401, 0.7941, 0.7093], ["O", 0.5921, 0.0833, 0.6469], ["O", 0.0191, 0.1082, 0.2241], ["O", 0.1584, 0.8396, 0.0237], ["B", 0.4439, 0.0878, 0.3803], ["B", 0.9221, 0.1417, 0.1964], ["O", 0.3081, 0.8686, 0.5263], ["O", 0.7643, 0.1049, 0.7664], ["B", 0.1977, 0.8104, 0.9201], ["Si", 0.6847, 0.8303, 0.7205], ["O", 0.108, 0.534, 0.8737], ["O", 0.9696, 0.2264, 0.9396], ["O", 0.6064, 0.2307, 0.2191], ["Si", 0.0663, 0.4108, 0.2132], ["Si", 0.9378, 0.3089, 0.0399], ["O", 0.0289, 0.1281, 0.7791], ["B", 0.3243, 0.3888, 0.5074], ["B", 0.0754, 0.8988, 0.6607], ["B", 0.5177, 0.9338, 0.8147], ["O", 0.7649, 0.5792, 0.5392], ["O", 0.8425, 0.3124, 0.434], ["O", 0.3629, 0.4893, 0.5241], ["O", 0.7307, 0.931, 0.6481], ["O", 0.3426, 0.0901, 0.4033], ["O", 0.2871, 0.2445, 0.7034], ["O", 0.9035, 0.2603, 0.6359], ["B", 0.2194, 0.9248, 0.5324], ["Si", 0.9183, 0.8139, 0.2041], ["O", 0.7484, 0.8102, 0.8373], ["B", 0.3417, 0.7869, 0.5948], ["Si", 0.3933, 0.271, 0.0353], ["O", 0.8454, 0.3866, 0.9999], ["O", 0.1387, 0.5156, 0.2263], ["O", 0.6468, 0.4158, 0.1981], ["Si", 0.7248, 0.3822, 0.9663], ["O", 0.5151, 0.0903, 0.466], ["O", 0.0157, 0.3214, 0.7772], ["O", 0.2189, 0.6975, 0.1721], ["O", 0.8452, 0.0758, 0.233], ["O", 0.0393, 0.3447, 0.4679], ["O", 0.2347, 0.3801, 0.4487], ["O", 0.9595, 0.4229, 0.2823], ["O", 0.2603, 0.8805, 0.8682], ["O", 0.7197, 0.3385, 0.6116], ["B", 0.5099, 0.1066, 0.5805], ["B", 0.3632, 0.2284, 0.6261], ["B", 0.2026, 0.1969, 0.0186], ["O", 0.0351, 0.8165, 0.5972], ["Si", 0.6499, 0.991, 0.9938], ["O", 0.1769, 0.501, 0.6878], ["O", 0.1269, 0.1418, 0.07], ["O", 0.7107, 0.3597, 0.8327], ["O", 0.4761, 0.0797, 0.2717], ["O", 0.2785, 0.2467, 0.0805], ["O", 0.8859, 0.8948, 0.3108], ["O", 0.035, 0.3804, 0.0841], ["B", 0.1151, 0.1126, 0.1801], ["B", 0.7327, 0.7944, 0.9511], ["O", 0.4146, 0.9448, 0.8079], ["O", 0.6723, 0.2902, 0.0448], ["B", 0.9321, 0.3401, 0.7099], ["Si", 0.7137, 0.0619, 0.6488], ["Si", 0.3053, 0.5992, 0.4853], ["Si", 0.9362, 0.3973, 0.4142], ["Si", 0.2768, 0.2828, 0.8327], ["Si", 0.5406, 0.1291, 0.1697], ["O", 0.6912, 0.6255, 0.1648], ["O", 0.0492, 0.6331, 0.6533]]}, "run_times": ["r²SCAN and HSE06 on the channel's crystal in our DFT code (4 atoms): 11 s on 16 vCPUs (Intel Xeon).", "melt, quench and vibrations of the glass with PET-MAD, 6 runs (127 atoms): 986 to 2,256 s each on 4 vCPUs (AMD EPYC, Intel Xeon).", "r²SCAN relaxation of the glass in our DFT code, 6 runs (127 atoms): 187 to 671 s each on 16 vCPUs (AMD EPYC).", "levels of the glass in our DFT code, once with HSE06 and twice with dielectric-dependent PBE0, 6 runs (127 atoms): 265 to 367 s each on 16 vCPUs (AMD EPYC, Intel Xeon).", "melt and quench of the insulator on the channel with PET-MAD, 10 runs (312 atoms): 804 to 2,173 s each on 16 vCPUs (AMD EPYC, Intel Xeon).", "r²SCAN relaxation of the stack in our DFT code, 10 runs (402 atoms): 399 to 2,012 s each on 16 vCPUs (AMD EPYC, Intel Xeon)."]}